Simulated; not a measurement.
{"formula": "FeBr2", "space_group": "P-3m1", "property": "relaxed structure and ground state", "method": {"name": "HSEsol", "program": "dft", "in_general": "The crystal is relaxed with density functional theory in a plane-wave PAW code, using HSEsol, a hybrid of PBEsol with a quarter of exact exchange at short range, with spin. DFT starts from a learned potential's guess (PET-MAD or PET-OMat) where that lies near the starting structure, and from the starting structure too where the guess goes far. A few collinear magnetic orders are tried wherever a moment survives, and the relaxation keeps the starting symmetry unless such an order lowers it. All this is at 0 K, for perfectly ordered crystals, without zero-point energy, spin–orbit coupling, a Hubbard U or long-range dispersion forces. Here r²SCAN relaxes each crystal first and searches its magnetic orders. HSEsol then relaxes it again on a coarser k-mesh, and its energy is corrected to the usual mesh by the change that r²SCAN shows between the two. In HSE06, where we tested it, that leaves an error of about 2 meV per atom in an insulator, and up to 20 in a metal. Where both functionals give a crystal no moments and a gap of over 0.15 eV, and r²SCAN shows that the coarser mesh displaces its structure, that is corrected in the same way.", "caveats": ["HSEsol keeps HSE06's screening length, which HSE06's authors chose partly by its agreement with 13 solids' measured band gaps, and this crystal may have been among them."]}, "caution": "Some of these results are doubtful; see the notes after them.", "values": {"volume_Å3_per_atom": 26.34, "density_g_per_cm3": 4.53, "formation_energy_eV_per_atom": -0.971, "band_gap_eV": 3.27, "magnetic_order": "antiferromagnetic", "net_spin_moment_μB_per_formula_unit": 0.0, "largest_atomic_spin_moment_μB": 3.61}, "structure": {"cell": {"a": 3.737, "c": 6.534}, "sites": [["Fe", "1a", 0, 0, 0], ["Br", "2d", "1/3", "2/3", 0.2245]], "relaxed_in": "HSEsol", "starting_structure": "a measured one from the Crystallography Open Database", "before_relaxation": {"space_group": "P-3m1", "cell": {"a": 3.776, "c": 6.227}, "sites": [["Fe", "1a", 0, 0, 0], ["Br", "2d", "1/3", "2/3", 0.2381]]}}, "measured": ["Measured at an unlisted temperature: a = 3.776 Å and c = 6.227 Å (Zeitschrift für Kristallographie - New Crystal Structures 216, 510, 2001; COD 8101148). The relaxed volume is 2.8% larger. In the measured cell, the relaxed fractional coordinates put every atom within 0.09 Å of its measured place."], "notes_on_the_results": {"notes": ["Relaxed FeBr₂: space group P-3m1, 3 atoms in the primitive cell, 26.34 Å³ per atom, 4.53 g/cm³", "Neighbours: Fe has 6 Br at 2.61 Å [FeBr₆ octahedron]. Br has 3 Fe at 2.61 Å. The shortest Fe–Fe distance is 3.74 Å.", "The strongest bonds, judged by their lengths, form layers, and the shortest contact between those is Br–Br at 4.20 Å.", "DFT ends in this structure both from the starting structure and from a learned potential's guess. Those two relaxations were in r²SCAN, from whose result HSEsol went on.", "Formation energy: −0.971 eV per atom, from ferromagnetic bcc Fe (space group Im-3m) and solid Br₂ (space group Cmce).", "Magnetism: undecided, since the states that were compared may fill their orbitals differently. The results here are for the one that ends lowest, which is antiferromagnetic, with no net moment. That doubt is from r²SCAN's search. Spins are opposed in 2/3 of the Fe–Fe pairs at 3.74 Å. The moments within atomic spheres, whose radii are about 0.4 of each atom's shortest bond and so grow with it, are Fe ±3.61 μB. r²SCAN searched the magnetic orders from 12 collinear starts, and its best with opposed spins was then relaxed in HSEsol, as were parallel spins. In HSEsol it lies 1.5 meV per Fe below them.", "This order strains the crystal by up to 0.9%, which is averaged out in the structure above.", "r²SCAN had relaxed the crystal to 26.48 Å³ per atom.", "Band gap (HSEsol): 3.27 eV on the run's own k-mesh. The search for edges between its points didn't find this state of the orbitals again, so the gap may be smaller."], "on_the_method": {"caveats": ["The search for edges between its points didn't find this state of the orbitals again, so the gap may be smaller."]}}, "run_times": {"this_calculation": ["r²SCAN single point, 19 runs: from 4 s (3 atoms, 144 k-points, spin-polarised) to 41 s (6 atoms, 144 k-points, spin-polarised, light settings) on 4 vCPUs, summing to 5.2 min.", "r²SCAN single point, 3 runs (spin-polarised): from 11 s (12 atoms, 120 k-points) to 19 s (3 atoms, 2,916 k-points) on 16 vCPUs (AMD EPYC), summing to 43 s.", "r²SCAN relaxation, 3 runs (3 atoms, spin-polarised): from 15 s (240 k-points, 5 steps) to 2.4 min (576 k-points, 11 steps) on 4 vCPUs, summing to 3.0 min.", "r²SCAN relaxation, 7 runs (spin-polarised): from 31 s (6 atoms, 560 k-points, 2 steps) to 1.9 min (12 atoms, 72 k-points, 15 steps) on 16 vCPUs, summing to 7.5 min.", "HSEsol single point, 4 runs (spin-polarised): from 22 s (3 atoms, 192 k-points) to 9.2 min (12 atoms, 48 k-points) on 16 vCPUs (AMD EPYC), summing to 14 min.", "PBEsol+U single point, 8 runs (spin-polarised): from 1 s (3 atoms, 36 k-points) to 7 s (12 atoms, 9 k-points) on 4 vCPUs, summing to 29 s.", "PBEsol+U search for the lowest filling of the orbitals, 2 runs (spin-polarised, light settings): 20 s (12 atoms, 9 k-points) and 23 s (3 atoms, 36 k-points) on 4 vCPUs (Intel Xeon).", "HSEsol relaxation, 2 runs (spin-polarised): 7.8 min (3 atoms, 192 k-points, 9 steps) and 37 min (12 atoms, 48 k-points, 7 steps) on 16 vCPUs (Intel Xeon).", "r²SCAN single point with band energies, 2 runs (12 atoms, 120 k-points, spin-polarised): 11 s (bands at 22 k-points) and 21 s (bands at 111 k-points) on 16 vCPUs (AMD EPYC).", "HSEsol single point with band energies (12 atoms, 30 k-points, bands at 2 k-points, spin-polarised): 8.1 min on 16 vCPUs (AMD EPYC).", "Together these used 21 vCPU-hours."]}}